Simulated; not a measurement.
{"formula": "YPuNBr3", "space_group": "C2/m", "property": "Bader charges", "method": {"name": "r²SCAN+rVV10, with Bader's analysis of the density", "program": "our DFT code", "known_error": "In our tests on over 100 crystals, our DFT code's and VASP's mean charges of an element differed by 0.01 e in the median, and by about 0.3 e at most, in perchlorates, where our DFT code's match a calculation with all the electrons."}, "notes": ["A Bader charge is not an oxidation state: in a salt it's usually smaller, and in an alloy it also counts how the atoms share the space.", "Our own script averages the atoms' charges, and gives any maximum of the density on a bond between two like atoms of a non-metal or metalloid to those atoms.", "The values leave out spin–orbit coupling.", "The remaining notes are on the crystal's structure and ground state.", "A partly filled 5f shell has several states in r²SCAN, and a calculation can end in one that is up to 0.1 eV per atom above the lowest, with another gap and another ranking of the magnetic orders.", "r²SCAN puts the filled 5f levels of plutonium too high and the empty ones too low, so the real gap may be much wider than r²SCAN's, as it was by 1.5 to 2 eV in our tests of three dioxides.", "With spin–orbit coupling a gap in r²SCAN+rVV10 is usually too narrow, so it needn't be nearer the real one than the gap without.", "r²SCAN+rVV10 can choose the wrong magnetic order, or give one to a crystal that really has none."], "caution": "The crystal's structure or ground state is in some doubt; see the notes after the results.", "values": {"mean_charges_e": {"Y": 2.0, "Pu": 1.87, "N": -1.76, "Br": -0.7}, "mean_basin_volumes_Å3": {"Y": 14.6, "Pu": 20.5, "N": 16.9, "Br": 34.6}}, "structure": {"cell": {"a": 16.92, "b": 3.889, "c": 11.074, "beta": 120.72}, "sites": [["Y", "4i", 0.0812, 0, 0.4547], ["Pu", "4i", 0.367, 0, 0.2147], ["N", "4i", 0.0729, 0, 0.6522], ["Br", "4i", 0.1593, 0, 0.0163], ["Br", "4i", 0.2763, 0, 0.3861], ["Br", "4i", 0.4475, 0, 0.757]], "relaxed_in": "r²SCAN+rVV10", "starting_structure": "a calculated one from the Open Quantum Materials Database"}, "ground_state": {"method": "r²SCAN+rVV10", "program": "our DFT code", "energy_above_hull_meV_per_atom": 11, "magnetic_order": "antiferromagnetic"}, "notes_on_the_results": {"notes": ["The remaining notes are on the crystal's structure and ground state.", "The ground state's moments on plutonium are the spins alone, without the orbital moments that spin–orbit coupling brings. The real moments on plutonium, and their order, may be quite different, or they may vanish.", "Against the structure on which the magnetic orders were first compared, the lowest one's relaxation strains the crystal by up to 1.0% and shifts atoms by up to 0.05 Å."]}, "run_times": {"this_property": ["Our DFT code, r²SCAN+rVV10 single point with Bader charges (12 atoms, 144 k-points, spin-polarised): 55 s on 16 vCPUs (AMD EPYC)."]}}